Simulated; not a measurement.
{"material": "amorphous Hf₀.₇B₀.₃O₁.₅₉N₀.₁₈ on 4H-SiC", "family": "amorphous insulators on GaN and silicon carbide", "design": {"channel": "4H-SiC", "host": "Hf", "guest": "B", "share": 0.3, "nitrogen": 0.1}, "what": "one cell of amorphous Hf₀.₇B₀.₃O₁.₅₉N₀.₁₈", "formula": "Hf28B12N8O62", "method": "Quenched from the melt with the learned potential PET-MAD, which also gave the vibrations, and relaxed with its cell in r²SCAN (our DFT code). The gap with vibrations is from one snapshot, so its difference from the gap at rest is noisy. A gap is at Γ. It passes over one filled level for every 20 anions, and up to as many empty ones that are spread over fewer than ten atoms. The optical permittivity is from r²SCAN in VASP.", "check_against_measurements": {"summary": "Barriers for holes were compared with 18 photoemission values from three groups, mostly of simple oxides on GaN. A change of insulator within one group's values was 0.63 eV off, against 1.03 eV for predicting no change, but among the metal oxides alone it was hardly better than predicting no change. Barriers for electrons failed the same check (1.6 eV off, no better than no change), and oxynitrides, the interface's own dipole and the other properties are unchecked.", "properties": {"barrier for holes": {"bar": "missed, with an error in a change of 0.63 eV, where 0.5 was allowed and predicting no change gives 1.03", "least_change_taken_as_resolved": "0.65 eV"}}, "failed": {"barrier for electrons": "an error in a change of 1.63 eV, against a bar of 0.50 and 1.60 for predicting no change"}}, "known_limit": "Against 12 measured cases on GaN and SiC, ten of this method's conduction edges were within about 0.8 eV, as often high as low. MgO's was about 3 eV too low, and that of an oxide of Al and Ti 1.5 eV too high. So a change in the barrier for electrons between insulators was no better than predicting none.", "caveats": ["By our own rule, a cell is partly crystallised if its cations' strongest Bragg peak is over half a perfect crystal's. Glassy ones have 0.15 to 0.4 of it, and some lie between.", "The hybrid's gaps of these glasses can miss those of real films by about 2 eV either way. Silica's is 9.9 eV against a measured 8.9 (Afanas'ev and Stesmans, 2000), and MgO's barriers on GaN are 2.3 eV for holes and 0.1 for electrons, against a measured 1.2 and 2.8 (Supardan and colleagues, 2019)."], "quench_ps": 13.8, "partly_crystallised": false, "density_g_cm3": 7.224, "optical_permittivity_zz": 3.66, "gap_ev": {"r2scan": 4.161, "hse06": 5.182, "dielectric_dependent_pbe0": 6.156, "dielectric_dependent_pbe0_with_vibrations": 5.731}, "cations": {"B": {"anions_around": 3.0, "median_bond_angstrom": 1.384}, "Hf": {"anions_around": 6.286, "median_bond_angstrom": 2.104}}, "largest_force_left_ev_angstrom": 0.054, "structure_from_learned_potential": {"lattice_angstrom": [[11.274, 0.0, 0.0], [0.0, 11.274, 0.0], [0.0, 0.0, 11.274]], "sites_fractional": [["Hf", 0.0366, 0.1535, 0.5678], ["O", 0.4502, 0.7149, 0.9195], ["O", 0.3176, 0.2336, 0.6561], ["Hf", 0.873, 0.1335, 0.8188], ["B", 0.2582, 0.5931, 0.5833], ["Hf", 0.8154, 0.8081, 0.1316], ["O", 0.6801, 0.2098, 0.7215], ["Hf", 0.3068, 0.1002, 0.5264], ["Hf", 0.0908, 0.6226, 0.0311], ["O", 0.1742, 0.0779, 0.6584], ["B", 0.1684, 0.7522, 0.1996], ["O", 0.9281, 0.8569, 0.3015], ["O", 0.2369, 0.9371, 0.4669], ["B", 0.6384, 0.9278, 0.2022], ["Hf", 0.6025, 0.0432, 0.7342], ["B", 0.5848, 0.5953, 0.4709], ["O", 0.9947, 0.9751, 0.5185], ["O", 0.6985, 0.9775, 0.5609], ["Hf", 0.5071, 0.7131, 0.6618], ["O", 0.5679, 0.5371, 0.7326], ["O", 0.6427, 0.3248, 0.9638], ["O", 0.7285, 0.4109, 0.604], ["N", 0.5762, 0.0363, 0.9236], ["Hf", 0.7386, 0.4287, 0.0895], ["O", 0.923, 0.6728, 0.0661], ["O", 0.7615, 0.2446, 0.1608], ["B", 0.5296, 0.4875, 0.2864], ["O", 0.2692, 0.8226, 0.8921], ["O", 0.9314, 0.546, 0.4888], ["O", 0.4704, 0.3679, 0.6657], ["O", 0.5557, 0.8542, 0.7593], ["O", 0.1178, 0.3886, 0.3392], ["N", 0.3956, 0.9587, 0.0114], ["O", 0.8049, 0.1194, 0.9776], ["Hf", 0.1369, 0.201, 0.2481], ["Hf", 0.7593, 0.2521, 0.5489], ["O", 0.9742, 0.9667, 0.783], ["O", 0.4743, 0.0536, 0.5931], ["O", 0.3918, 0.1235, 0.8582], ["O", 0.1698, 0.5117, 0.6142], ["Hf", 0.6432, 0.1694, 0.0477], ["O", 0.4076, 0.0917, 0.3658], ["O", 0.0733, 0.3092, 0.6388], ["N", 0.7424, 0.9916, 0.1823], ["Hf", 0.2208, 0.1735, 0.81], ["Hf", 0.8606, 0.9181, 0.6342], ["O", 0.0401, 0.5171, 0.8815], ["O", 0.9062, 0.417, 0.0677], ["Hf", 0.4495, 0.2692, 0.2938], ["O", 0.9848, 0.093, 0.2917], ["B", 0.5199, 0.475, 0.6409], ["O", 0.1491, 0.7962, 0.31], ["O", 0.8631, 0.7852, 0.4929], ["B", 0.8502, 0.7901, 0.3708], ["O", 0.5574, 0.9479, 0.2905], ["O", 0.2627, 0.6298, 0.4698], ["Hf", 0.0511, 0.9052, 0.9278], ["O", 0.1383, 0.4504, 0.083], ["O", 0.7406, 0.5275, 0.9337], ["N", 0.597, 0.5808, 0.3449], ["O", 0.8402, 0.5399, 0.7422], ["N", 0.2066, 0.3419, 0.8667], ["O", 0.8449, 0.7576, 0.7158], ["Hf", 0.0283, 0.3388, 0.9623], ["N", 0.7642, 0.7342, 0.2988], ["O", 0.1396, 0.798, 0.0913], ["O", 0.7046, 0.5893, 0.1615], ["O", 0.1573, 0.1581, 0.4316], ["O", 0.2073, 0.0336, 0.2294], ["Hf", 0.1962, 0.4978, 0.7978], ["Hf", 0.0738, 0.9536, 0.3609], ["Hf", 0.8605, 0.659, 0.8766], ["Hf", 0.8127, 0.6277, 0.5882], ["O", 0.199, 0.6332, 0.1928], ["O", 0.8726, 0.1292, 0.6335], ["B", 0.2905, 0.9302, 0.946], ["Hf", 0.382, 0.9969, 0.2034], ["O", 0.9203, 0.2822, 0.4703], ["B", 0.3311, 0.7163, 0.9133], ["O", 0.4425, 0.8074, 0.5291], ["B", 0.4487, 0.0499, 0.9334], ["O", 0.0427, 0.1716, 0.869], ["O", 0.6147, 0.8342, 0.1243], ["O", 0.4085, 0.4746, 0.2983], ["B", 0.69, 0.6357, 0.2731], ["Hf", 0.0412, 0.4178, 0.4999], ["O", 0.2591, 0.6176, 0.9247], ["Hf", 0.5777, 0.0321, 0.447], ["O", 0.031, 0.738, 0.8833], ["N", 0.6448, 0.6741, 0.5476], ["O", 0.6385, 0.1942, 0.4299], ["O", 0.8711, 0.3176, 0.8408], ["O", 0.7462, 0.7816, 0.9494], ["O", 0.3303, 0.6237, 0.6781], ["O", 0.035, 0.2151, 0.1034], ["Hf", 0.2379, 0.4555, 0.2302], ["O", 0.3972, 0.2827, 0.4772], ["O", 0.5028, 0.1484, 0.1616], ["O", 0.5812, 0.3918, 0.2294], ["Hf", 0.8802, 0.102, 0.146], ["Hf", 0.3155, 0.7895, 0.4117], ["B", 0.3975, 0.3014, 0.5968], ["O", 0.7604, 0.9876, 0.7753], ["O", 0.9423, 0.94, 0.0607], ["O", 0.2012, 0.0111, 0.9267], ["Hf", 0.7226, 0.4082, 0.7969], ["O", 0.5005, 0.5205, 0.5279], ["N", 0.2948, 0.2818, 0.2111], ["O", 0.3681, 0.8313, 0.251], ["Hf", 0.5761, 0.8432, 0.9456]]}, "structure_after_r2scan": {"lattice_angstrom": [[11.41, 0.035, -0.146], [0.035, 11.281, 0.116], [-0.146, 0.116, 11.131]], "sites_fractional": [["Hf", 0.0369, 0.1512, 0.5672], ["O", 0.4432, 0.7156, 0.9182], ["O", 0.3132, 0.2381, 0.6535], ["Hf", 0.8737, 0.1342, 0.8184], ["B", 0.2588, 0.591, 0.581], ["Hf", 0.815, 0.8065, 0.1303], ["O", 0.685, 0.2057, 0.7198], ["Hf", 0.3067, 0.0988, 0.5293], ["Hf", 0.0886, 0.6225, 0.0324], ["O", 0.1771, 0.077, 0.6595], ["B", 0.1685, 0.7532, 0.1997], ["O", 0.9297, 0.8575, 0.3025], ["O", 0.2381, 0.9353, 0.4706], ["B", 0.6401, 0.9279, 0.2025], ["Hf", 0.6081, 0.0403, 0.735], ["B", 0.5848, 0.596, 0.4711], ["O", 0.9975, 0.9737, 0.5208], ["O", 0.6997, 0.978, 0.5608], ["Hf", 0.5086, 0.7113, 0.663], ["O", 0.5659, 0.5338, 0.7341], ["O", 0.6441, 0.3239, 0.96], ["O", 0.7256, 0.4075, 0.6016], ["N", 0.5738, 0.0346, 0.9224], ["Hf", 0.7426, 0.426, 0.0907], ["O", 0.924, 0.6726, 0.0688], ["O", 0.762, 0.2411, 0.1605], ["B", 0.5351, 0.4856, 0.2852], ["O", 0.2635, 0.8249, 0.8916], ["O", 0.9288, 0.5459, 0.4907], ["O", 0.4705, 0.3662, 0.6643], ["O", 0.5612, 0.8502, 0.7602], ["O", 0.1209, 0.3889, 0.3429], ["N", 0.3973, 0.9555, 0.008], ["O", 0.8016, 0.1219, 0.9751], ["Hf", 0.1387, 0.2019, 0.2462], ["Hf", 0.7578, 0.2514, 0.5451], ["O", 0.9766, 0.9697, 0.7827], ["O", 0.4748, 0.0528, 0.5965], ["O", 0.3873, 0.1294, 0.8621], ["O", 0.1687, 0.5131, 0.611], ["Hf", 0.642, 0.1686, 0.0461], ["O", 0.4067, 0.0895, 0.3661], ["O", 0.0756, 0.3058, 0.6384], ["N", 0.7427, 0.9905, 0.1811], ["Hf", 0.2184, 0.1786, 0.8106], ["Hf", 0.8626, 0.9203, 0.6359], ["O", 0.0396, 0.5197, 0.8801], ["O", 0.9076, 0.4168, 0.0674], ["Hf", 0.4529, 0.2691, 0.2925], ["O", 0.9877, 0.0931, 0.292], ["B", 0.5168, 0.4746, 0.6402], ["O", 0.1497, 0.798, 0.3094], ["O", 0.8642, 0.789, 0.4955], ["B", 0.8533, 0.7905, 0.3715], ["O", 0.559, 0.9506, 0.2879], ["O", 0.2663, 0.628, 0.4655], ["Hf", 0.053, 0.9044, 0.9317], ["O", 0.1373, 0.4516, 0.0877], ["O", 0.7386, 0.526, 0.9337], ["N", 0.6022, 0.5779, 0.3455], ["O", 0.834, 0.542, 0.7432], ["N", 0.2037, 0.3458, 0.8713], ["O", 0.844, 0.759, 0.7172], ["Hf", 0.0268, 0.3401, 0.9602], ["N", 0.7699, 0.7305, 0.3003], ["O", 0.1386, 0.7999, 0.0891], ["O", 0.7128, 0.5843, 0.1648], ["O", 0.1565, 0.1549, 0.4314], ["O", 0.2087, 0.0359, 0.2272], ["Hf", 0.1939, 0.5017, 0.7987], ["Hf", 0.0751, 0.9534, 0.3637], ["Hf", 0.8562, 0.66, 0.8784], ["Hf", 0.8129, 0.6318, 0.5863], ["O", 0.2015, 0.6354, 0.1944], ["O", 0.8735, 0.1285, 0.6304], ["B", 0.2893, 0.9315, 0.9453], ["Hf", 0.3813, 0.0008, 0.2011], ["O", 0.9177, 0.2839, 0.4681], ["B", 0.3251, 0.7178, 0.913], ["O", 0.4461, 0.8102, 0.5277], ["B", 0.4479, 0.0505, 0.932], ["O", 0.0427, 0.1743, 0.8665], ["O", 0.6167, 0.8326, 0.1271], ["O", 0.4149, 0.4731, 0.2938], ["B", 0.6963, 0.6316, 0.2755], ["Hf", 0.038, 0.417, 0.4984], ["O", 0.2547, 0.6198, 0.9269], ["Hf", 0.5737, 0.029, 0.4481], ["O", 0.0253, 0.7404, 0.884], ["N", 0.6437, 0.6742, 0.5493], ["O", 0.6329, 0.1918, 0.4281], ["O", 0.871, 0.3185, 0.8392], ["O", 0.7406, 0.7775, 0.9513], ["O", 0.3301, 0.6222, 0.6778], ["O", 0.0326, 0.2138, 0.1009], ["Hf", 0.2403, 0.4563, 0.2355], ["O", 0.3973, 0.2809, 0.475], ["O", 0.5012, 0.151, 0.1584], ["O", 0.5852, 0.3907, 0.2285], ["Hf", 0.8799, 0.0994, 0.1452], ["Hf", 0.3162, 0.7908, 0.4116], ["B", 0.396, 0.3013, 0.595], ["O", 0.7649, 0.9857, 0.7784], ["O", 0.9406, 0.9399, 0.0589], ["O", 0.2009, 0.0135, 0.9288], ["Hf", 0.7206, 0.4078, 0.7962], ["O", 0.4973, 0.5255, 0.527], ["N", 0.2946, 0.2833, 0.2134], ["O", 0.3678, 0.8354, 0.2513], ["Hf", 0.5694, 0.8411, 0.9488]]}, "run_times": ["r²SCAN and HSE06 on the channel's crystal in our DFT code (8 atoms): 8 s on 16 vCPUs (Intel Xeon).", "melt, quench and vibrations of the glass with PET-MAD, 6 runs (110 atoms): 1,158 to 2,225 s each on 4 vCPUs (AMD EPYC, Intel Xeon).", "r²SCAN relaxation of the glass in our DFT code, 6 runs (110 atoms): 190 to 702 s each on 16 vCPUs (AMD EPYC, Intel Xeon).", "levels of the glass in our DFT code, once with HSE06 and twice with dielectric-dependent PBE0, 6 runs (110 atoms): 440 to 835 s each on 16 vCPUs (AMD EPYC, Intel Xeon).", "melt and quench of the insulator on the channel with PET-MAD, 10 runs (282 atoms): 1,174 to 3,328 s each on 16 vCPUs (AMD EPYC).", "r²SCAN relaxation of the stack in our DFT code, 10 runs (378 atoms): 289 to 834 s each on 16 vCPUs (AMD EPYC, Intel Xeon)."]}